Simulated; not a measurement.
{"formula": "NaCo3(HPO4)2(PO4)", "space_group": "C2/c", "property": "electric field gradients and quadrupole couplings", "method": {"name": "r²SCAN+U (U = 2.3 eV on Co)", "program": "dft", "known_error": "In our tests on 74 crystals, none a known magnet or with a U, 83 quadrupole couplings lay typically 10% from the measured ones, but small ones can be far off, and in four salts with nearly degenerate d orbitals Fe's Mössbauer splittings were mostly 1.6 to 3 times too large."}, "notes": ["The gradients are for atoms at rest. Vzz is the tensor's principal value of largest size. A coupling is the size of eQVzz/h, for the isotope's tabulated quadrupole moment Q (Stone, IAEA, INDC(NDS)-0833, 2021). A site's number counts its element's sites in the structure's order.", "The gradients are those of the magnetic state, whose order, uneven filling of the orbitals or slight distortion can give a site a gradient or an asymmetry that the structure's symmetry forbids. Where it makes a site's atoms differ, the largest is given. An NQR line leaves out the hyperfine field of that order, which would split it.", "Our tests had no ²H. Where water or a CH₃, NH₃ or NH₄ group turns, a measured coupling is an average, and can be far smaller.", "The remaining notes are on the crystal's structure and ground state.", "In our tests on oxides, the gap in r²SCAN with a U missed measured ones by 0.5 eV on average, and was about as often too wide as too narrow.", "r²SCAN+U can choose the wrong magnetic order, or give one to a crystal that really has none."], "caution": "Some of these results are doubtful; see the notes after them.", "structure": {"cell": {"a": 11.87, "b": 12.093, "c": 6.539, "beta": 114.03}, "sites": [["Na", "4e", 0, 0.0445, 0.25], ["Co", "4e", 0, 0.7199, 0.25], ["Co", "8f", 0.2113, 0.1614, 0.6255], ["H", "8f", 0.1186, 0.4927, 0.8132], ["P", "4e", 0, 0.3156, 0.25], ["P", "8f", 0.2163, 0.1118, 0.1093], ["O", "8f", 0.0349, 0.2412, 0.4609], ["O", "8f", 0.108, 0.3911, 0.2683], ["O", "8f", 0.1426, 0.409, 0.8469], ["O", "8f", 0.1532, -0.0005, 0.5957], ["O", "8f", 0.1553, 0.1743, 0.8876], ["O", "8f", 0.215, 0.1792, 0.3048]], "relaxed_in": "r²SCAN+U (U = 2.3 eV on Co)", "starting_structure": "a calculated one from the Materials Project"}, "values": {"sites": {"Na": {"Vzz_1e21_V_per_m2": 1.17, "asymmetry": 0.93, "Vzz_axis": "along b", "isotope": "23Na", "quadrupole_coupling_size_MHz": 2.95, "highest_NQR_line_MHz": 1.67}, "Co1": {"Vzz_1e21_V_per_m2": -8.41, "asymmetry": 0.12, "isotope": "59Co", "quadrupole_coupling_size_MHz": 85.4, "highest_NQR_line_MHz": 18.3}, "Co2": {"Vzz_1e21_V_per_m2": 9.57, "asymmetry": 0.33, "isotope": "59Co", "quadrupole_coupling_size_MHz": 97.2, "highest_NQR_line_MHz": 20.6}, "H": {"Vzz_1e21_V_per_m2": 1.51, "asymmetry": 0.31, "isotope": "2H", "quadrupole_coupling_size_MHz": 0.104, "highest_NQR_line_MHz": 0.086}, "P1": {"Vzz_1e21_V_per_m2": -0.15, "asymmetry": 0.14}, "P2": {"Vzz_1e21_V_per_m2": 3.26, "asymmetry": 0.2}, "O1": {"Vzz_1e21_V_per_m2": 9.31, "asymmetry": 0.53, "isotope": "17O", "quadrupole_coupling_size_MHz": 5.76, "highest_NQR_line_MHz": 1.65}, "O2": {"Vzz_1e21_V_per_m2": 9.13, "asymmetry": 0.63, "isotope": "17O", "quadrupole_coupling_size_MHz": 5.65, "highest_NQR_line_MHz": 1.59}, "O3": {"Vzz_1e21_V_per_m2": -11.3, "asymmetry": 0.78, "isotope": "17O", "quadrupole_coupling_size_MHz": 6.99, "highest_NQR_line_MHz": 1.92}, "O4": {"Vzz_1e21_V_per_m2": 9.01, "asymmetry": 0.38, "isotope": "17O", "quadrupole_coupling_size_MHz": 5.58, "highest_NQR_line_MHz": 1.63}, "O5": {"Vzz_1e21_V_per_m2": 9.43, "asymmetry": 0.65, "isotope": "17O", "quadrupole_coupling_size_MHz": 5.83, "highest_NQR_line_MHz": 1.63}, "O6": {"Vzz_1e21_V_per_m2": 9.44, "asymmetry": 0.58, "isotope": "17O", "quadrupole_coupling_size_MHz": 5.84, "highest_NQR_line_MHz": 1.66}}}, "ground_state": {"method": "r²SCAN+U", "program": "dft", "energy_above_hull_meV_per_atom": 0, "magnetic_order": "antiferromagnetic", "kind_of_order_is_decided_in_this_method": false}, "notes_on_the_results": {"notes": ["Where the asymmetry is near 1, Vzz's sign and axis say little.", "The remaining notes are on the crystal's structure and ground state.", "The magnetic order is undecided, since the lowest states are too close to rank with confidence.", "The electrons with a U may settle in several states, and this is the lowest that a search found in this cell."]}, "run_times": {"this_property": ["r²SCAN+U single point with electric field gradients (42 atoms, 90 k-points, spin-polarised): 4.1 min on 16 vCPUs (AMD EPYC)."]}}